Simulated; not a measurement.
{"defect": "a vacancy of O", "passivant": "F", "place": "0.7 Å into the amorphous Al₂O₃ from interface 2, β-Ga₂O₃(-201) over amorphous Al₂O₃", "stack": "amorphous Al₂O₃ on β-Ga₂O₃(-201)", "series": ["the passivants of one O vacancy (at O254, a vacancy of O) in a stack of amorphous Al₂O₃ on β-Ga₂O₃(-201), by the passivant"], "model": "The clean cell has 270 atoms and is 10.6 × 10.6 Å in the plane. It repeats 14 Å of β-Ga₂O₃ and 11 Å of amorphous Al₂O₃, with no vacuum. The periodic stack has 14 Å of β-Ga₂O₃(-201), at its own lattice, and 11 Å of amorphous Al₂O₃, with two abrupt interfaces and no hydrogen. The glass was melted and quenched between the crystal's faces, with springs to keep the crystal whole, on the learned potential NEP89, and then annealed on the learned potential PET-MAD, while a restraint kept the layers from polarising along the normal. This one was chosen from 8 that r²SCAN relaxed, by their energies, gaps, built-in fields and odd coordinations. r²SCAN aged it by keeping whichever of 350 local disturbances lowered it, and relaxed its atoms and its period. It keeps a mean in-plane tension of 4 GPa, the interfaces' own included. It is one model of many possible local structures. The Al₂O₃ has partly ordered, following the crystal, with its O in five planes, so it is no true glass, though its band edges are taken as the glass's.", "method": "Plane-wave PAW DFT in our DFT code, with waves that fade out about a cutoff of 510 eV and end at 561, the one k-point (¼, ¼, ¼) and 0.01 eV of Gaussian smearing. The meta-GGA r²SCAN and the screened hybrid HSE06 each relaxed all the atoms, at a fixed lattice. The learned potential PET-MAD, which knows no charge, relaxed 50 starts of the bare defect and 44 with the passivant, and proposed their forms. Rough neutral single points, and then the relaxed states' orbitals, suggested which charges could be stable with the Fermi level between about 0.0 and 5.8 eV on HSE06's scale below. No charge past ±4 was tried, nor past ±2 in a cell that differs from the clean one only by an O atom or an added H. r²SCAN relaxed the likeliest forms, and any that were built by rule, with the charge +2, +1, 0, −1 or −2 when bare and +1 or 0 with the passivant. In each charge that the bare defect or the passivated one held, it also relaxed any new form among the lowest two that another learned potential found from those forms and 32 or more distortions. For the bare and the passivated defect that search had two rounds, whose starts and forms are counted together, repeats included. The second had more and other distortions, and handed up to twice as many forms to r²SCAN. HSE06 relaxed the lowest of them, and further starts. Each charge's lowest state was then solved again with a free spin and a search for lower electronic states. A charge counts only if it stays at the defect, and its periodic images are removed by this study's own solution of Komsa and Pasquarello's model for layered dielectrics. The single points are only of the charges that HSE06 holds. So small a cell can't show a shallow level. A layer's band edges are calculated apart, in the same functional on a k-mesh, and lined up by the potential at its inner atoms. They are the bulk material's, and lack a thin layer's confinement, though a monolayer's are those of the lone sheet. A crystal's have r²SCAN's shift from spin–orbit coupling, which nothing else has, and a glass's lie in the tails of its bands. No energy has vibrations or temperature.", "known_errors": "Against 10 measured activation energies of H₂'s reaction with dangling bonds and of the H's loss, with zero-point terms, HSE06 was 0.35 eV off on average (16% of their size). That missed our marks, but beat predicting no change between like cases. The others' mean misses were: HISS 0.36 eV (17%), r²SCAN 0.39 eV (18%). At the Si and Ge of a channel, its barriers counted from H₂ in the gas were on average 0.33 eV too low (21%), and its energies to free an H atom 0.48 eV too high (18%). Some of the measured barriers count from H₂ dissolved in the oxide, which could move that first error by 0.1 eV (6%) either way. Those are all in Si, SiGe, SiC or SiO₂, and no other material's, passivant's or step's energy was checked. r²SCAN's anharmonic X–H stretches were on average 2.6% from 12 measured ones, some of them on free surfaces. That failed our check, as it did no better between like cases than predicting no change. Against 10 measured levels of dangling bonds at Si and SiC under SiO₂, HSE06 was 0.58 eV off on average (28% of the gap). That failed our check, as it did no better between like cases than predicting no change. On Si its +1/0 levels were on average 0.31 eV too low (28%), and its 0/−1 levels 0.13 eV too high (12%). On SiC those of a C adatom over a second-layer C, which may not be the measured centre, were 2.01 eV too high (62%). Against 46 measured levels of main-group defects in bulk crystals, placed in the middle of such stacks' channels, HSE06 gave a value for 43, and was 0.13 eV off on average (7% of the gap). That missed our marks, but beat predicting no change between like cases. Against 24 measured levels of transition metals placed likewise, HSE06 was 0.18 eV off on average (13% of the gap). That passed our check. Against 9 measured levels in insulators, which are less surely assigned, HSE06 gave a value for 7, and was 0.54 eV off on average (8% of the insulator's calculated gap), mostly too low. That missed our marks, but beat predicting no change between like cases. Against 36 measured valence offsets at insulators, HSE06 was 0.73 eV off on average (36% of their size), mostly too low. That missed our marks, but beat predicting no change between like cases. HSE06's isotropic hyperfine couplings were a median of 22% from 9 measured ones. That missed our marks, but beat predicting no change between like cases. This stack's HSE06 barrier for holes from β-Ga₂O₃ into amorphous Al₂O₃, as a mean over its interfaces, is 0.77 eV (14% of the latter layer's calculated gap) under the median of 3 laboratories' measurements, which span 0.8 eV. A 4×4 k-mesh moved r²SCAN's formation energies of seven defects by up to 0.03 eV (about 1%) in a stack on Si that is 12 Å wide, and a Si vacancy's by 0.18 eV (about 5%) in one of 11 Å. The search for forms had one round unless the method says two, and it can miss a lower one, above all in a glass. After one round, a harder search put some charge over 0.1 eV lower in r²SCAN in 18 of 70 random defects, by 0.55 eV on average (19% of those formation energies) and up to 1.3. After two, a third round did so in 8 of 50 others, by 0.47 eV on average (23% of those formation energies) and up to 1.0. A state with fewer than two unpaired electrons had our DFT code's light search for lower electronic states, and its standard one lowered none of 180 such states. In 139 defects, VASP's r²SCAN levels on the same structures differed by 0.02 eV on average (0.8% of the first layer's HSE06 gap). In 73 cases drawn at random, a wider search from another seed found a passivated form over 0.1 eV lower in r²SCAN for 21, by up to 3.44 eV (74% of its binding energy). In 69 cases, VASP's r²SCAN binding energy on the same structures differed by 0.03 eV on average (0.5%).", "notes": ["The lone interstitial: In HSE06's charge −1 it brings the new bonds Ga37–F271 and Ga38–F271. Charge +1 is lower in part of the gap, with holes in a new bond between two of the stack's anions beside the F.", "In HSE06 the valence band of amorphous Al₂O₃ reaches into the gap of β-Ga₂O₃, to 0.71 eV, so a level or a Fermi level under that lies in that band.", "Bare: No vacancy was annealed. An ionic glass can close up around an ionised one, so charge +2 may reach lower forms, which would raise its levels. In two bulk cells of amorphous IGZO, anneals gained 0.5 to 0.9 eV, though much of that may have been the glass's own ageing.", "Bare: The defect may have further levels in its own layer's wider gap, since a charge whose orbital lies in the bands of β-Ga₂O₃ can't be kept on it here.", "With the passivant: Other charges were tried only in r²SCAN, which gave none that HSE06 took up. This cell can't show a shallow level.", "With the passivant: The defect may have further levels in its own layer's wider gap, since a charge whose orbital lies in the bands of β-Ga₂O₃ can't be kept on it here."], "conventions": "Edges, levels and orbitals count from each functional's own valence edge of β-Ga₂O₃, where that layer comes nearest to the bare defect, though a lone interstitial inside that layer counts from the edge at its own place. A built-in field makes that edge vary with depth, which moves any energy that changes the charge. A binding energy is what it takes to remove the passivant, and a reaction energy is negative where passivation gives energy off. An energy at an edge or at mid-gap has the Fermi level there in β-Ga₂O₃, and each defect in its lowest held charge. Atoms keep their numbers in the clean stack, added ones follow those, and z runs across the layers. Each near atom is at its periodic image nearest the defect, so a bond may cross the cell's edge. An IAO charge is an atom's charge in our DFT code's intrinsic atomic orbitals.", "band_edges_eV": {"HSE06": {"β-Ga₂O₃": {"valence": 0.0, "conduction": 4.19}, "amorphous Al₂O₃": {"valence": 0.71, "conduction": 6.15}}, "HISS": {"β-Ga₂O₃": {"valence": 0.0, "conduction": 5.35}, "amorphous Al₂O₃": {"valence": 0.76, "conduction": 7.26}}, "TASK": {"β-Ga₂O₃": {"valence": 0.0, "conduction": 4.22}, "amorphous Al₂O₃": {"valence": 0.73, "conduction": 6.84}}, "r²SCAN": {"β-Ga₂O₃": {"valence": 0.0, "conduction": 3.02}, "amorphous Al₂O₃": {"valence": 0.67, "conduction": 5.05}}, "G₀W₀ from HSE06, in the bulk crystal, on HSE06's scale, with no like correction to the defect's levels": {"known_error": "G₀W₀'s edges aren't shown to be better than the hybrids'. It has no vertex terms or vibrations, its gap of Si is 1.41 eV, or 26% over the 1.12 measured at room temperature, and a start from r²SCAN made seven crystals' gaps 6 to 15% narrower.", "β-Ga₂O₃": {"valence": -1.09, "conduction": 4.38}}}, "binding_energy_eV": {"against a free F atom": {"with both in charge +1": {"HSE06": 6.23, "HISS": 6.51, "r²SCAN": 6.53}, "at the valence edge": {"HSE06": 2.38, "HISS": 1.84, "r²SCAN": 3.61}, "at mid-gap": {"HSE06": 4.48, "HISS": 4.52, "r²SCAN": 5.12}, "at the conduction edge": {"HSE06": 5.73, "HISS": 5.63, "r²SCAN": 6.34}}, "against interstitial F, as found at one place 4.5 Å into the β-Ga₂O₃": {"at the valence edge, with that as the fluoride ion": {"HSE06": 4.06, "r²SCAN": 4.07}, "at mid-gap, with that as the fluoride ion": {"HSE06": 4.06, "r²SCAN": 4.07}, "at the conduction edge, with that as the fluoride ion": {"HSE06": 3.21, "r²SCAN": 3.77}, "at the valence edge, with that in its lowest charge, which in HSE06 is +1": {"HSE06": 0.35, "r²SCAN": 2.28}}}, "reaction_energy_at_mid-gap_eV": {"exchanging atoms with F₂ molecules": {"HSE06": -3.7, "HISS": -3.87, "r²SCAN": -4.27}, "from HF, giving off 1/2 H₂": {"HSE06": -0.8, "HISS": -0.83, "r²SCAN": -1.45}}, "effect on the gap of β-Ga₂O₃": {"bare, it has a deep level in the gap; with the passivant, it has the charge +1 across the gap, as a fixed charge or an ionised donor": ["HSE06", "HISS", "r²SCAN"]}, "lowest_held_charges_as_the_Fermi_level_rises_through_that_gap": {"bare": {"HSE06": ["+2", "0"], "HISS": ["+2", "0"], "TASK": ["+2", "0"], "r²SCAN": ["+2", "0"]}, "passivated": {"HSE06": ["+1"], "HISS": ["+1"], "r²SCAN": ["+1"]}}, "charge_transition_levels_eV": {"bare": {"+2/+1, which are never the lowest together in HSE06": {"HSE06": 3.85, "HISS": 4.67, "TASK": 3.29, "r²SCAN": 2.92}, "+2/0": {"HSE06": 3.77, "HISS": 4.57, "TASK": 3.2, "r²SCAN": 2.87}, "+1/0, which are never the lowest together in HSE06": {"HSE06": 3.69, "HISS": 4.46, "TASK": 3.1, "r²SCAN": 2.83}}, "passivated": "No deep level was found."}, "agreement_of_the_functionals": {"spread_of_the_binding_energy_at_mid-gap": "0.64 eV, or 14% of HSE06's binding energy", "all_give_the_reaction_with_the_elements_one_sign": true, "all_give_one_effect_on_the_gap": true}, "bare_at_mid-gap_in_HSE06": [{"charge": "+2", "net_spin_moment_mu_B": 0, "atoms": [{"atom": "Al185", "bonds_angstrom": {"O229": 1.741, "O127": 1.775, "O135": 1.804, "O208": 1.806}, "bond_angles_degrees": [89.4, 92.7, 103.9, 115.3, 123.3, 130.8], "iao_charge": 1.36, "iao_charge_in_the_clean_stack": 1.32}, {"atom": "Ga3", "bonds_angstrom": {"O149": 1.799, "O135": 1.865, "O146": 1.922, "O216": 2.034, "O267": 2.276}, "iao_charge": 1.13, "iao_charge_in_the_clean_stack": 1.12}, {"atom": "Ga1", "bonds_angstrom": {"O147": 1.824, "O139": 1.847, "O146": 1.934, "O204": 2.13, "O252": 2.237}, "iao_charge": 1.14, "iao_charge_in_the_clean_stack": 1.13}, {"atom": "Al178", "bonds_angstrom": {"O237": 1.764, "O213": 1.813, "O207": 1.814, "O216": 1.892, "O204": 1.962}, "iao_charge": 1.28, "iao_charge_in_the_clean_stack": 1.26}, {"atom": "Ga8", "bonds_angstrom": {"O91": 1.86, "O116": 1.9, "O122": 1.934, "O113": 1.975, "O138": 2.066}, "iao_charge": 1.12, "iao_charge_in_the_clean_stack": 1.11}, {"atom": "O135", "bonds_angstrom": {"Al185": 1.804, "Ga3": 1.865, "Ga7": 2.04}, "bond_angles_degrees": [91.7, 130.1, 130.5], "iao_charge": -0.8, "iao_charge_in_the_clean_stack": -0.77}], "distances_across_the_defect_angstrom": {"Ga3–Ga1": 3.19, "Ga3–Al178": 3.21, "Al185–Ga3": 3.33, "Ga1–Al178": 3.44, "Al185–Ga1": 3.68, "Al185–Al178": 4.47}, "broken_bonds_angstrom": {"Ga8–O135": 2.83}, "largest_move_of_a_host_atom_angstrom": {"within 5 Å": 0.59, "beyond": 0.12}, "included_correction_for_periodic_images_eV": 0.33}], "passivated_in_HSE06": [{"charge": "+1", "net_spin_moment_mu_B": 0, "atoms": [{"atom": "F271", "bonds_angstrom": {"Al178": 1.979, "Ga3": 2.006}, "bond_angles_degrees": [105.1], "iao_charge": -0.45}, {"atom": "Ga6", "bonds_angstrom": {"O95": 1.859, "O117": 1.906, "O118": 1.913, "O128": 1.936, "O133": 2.204}, "iao_charge": 1.13, "iao_charge_in_the_clean_stack": 1.11}, {"atom": "O139", "bonds_angstrom": {"Ga1": 1.876, "Al185": 1.943, "Ga7": 1.962}, "bond_angles_degrees": [84.8, 115.7, 131.9], "iao_charge": -0.79, "iao_charge_in_the_clean_stack": -0.77}], "new_bonds_angstrom": {"Ga3–F271": 2.01, "O139–Al185": 1.94, "Al178–F271": 1.98}, "broken_bonds_angstrom": {"Ga6–O139": 2.66}, "largest_move_of_a_host_atom_angstrom": {"within 5 Å": 0.62, "beyond": 0.2}, "included_correction_for_periodic_images_eV": 0.06, "near_atoms_angstrom": {"F271": [0.0, 0.0, 0.0], "Al178": [1.14, -0.93, -1.32], "Ga3": [-0.44, -1.39, 1.38], "Al185": [-1.35, 1.61, 0.83], "Ga1": [1.75, 0.79, 1.28], "O216": [0.91, -2.36, -0.06], "O208": [-0.91, 2.22, -0.88], "O139": [0.25, 1.73, 1.92], "O146": [1.33, -0.97, 2.04], "O204": [2.62, -0.42, -0.09], "O213": [1.32, 0.69, -2.2], "O135": [-1.58, -0.07, 2.18], "O207": [-0.33, -1.58, -2.16], "O267": [-2.26, -1.56, 0.07], "Al172": [0.77, 2.25, -1.56], "Al187": [-1.98, -1.44, -1.7], "O229": [-2.83, 0.99, 0.03], "Ga7": [-0.96, 1.41, 3.42], "O128": [0.22, 4.6, 2.12], "Ga6": [1.19, 3.65, 3.51], "O118": [-0.48, 3.12, 4.28], "O133": [2.78, 4.05, 2.04], "O95": [2.29, 2.46, 4.41], "O117": [1.37, -5.25, 4.25]}}], "higher_forms_with_the_passivant": {"charge +1": {"HSE06": [{"eV_higher": 0.05, "net_spin_moment_mu_B": 0, "new_bonds_angstrom": {"Ga3–F271": 2.03, "Al178–F271": 1.98}}], "r²SCAN": [{"eV_higher": 0.04, "net_spin_moment_mu_B": 0, "new_bonds_angstrom": {"Ga3–F271": 2.03, "Al178–F271": 1.99}}]}}, "charges_tried_and_not_held_with_the_passivant": {"r²SCAN": {"0": "an electron lay in the stack's own empty states, wholly or in part"}}, "run_times": ["r²SCAN relaxation in our DFT code, 52 runs (269 to 271 atoms): 60 to 1,546 s each on 16 vCPUs (AMD EPYC, AMD EPYC 9755, Intel Xeon, Intel Xeon 6975P-C, Intel Xeon Platinum 8259CL, Intel Xeon Platinum 8488C).", "search of the defect's forms with the learned potential PET-MAD, 6 runs (269 to 271 atoms): 151 to 336 s each on 16 vCPUs (AMD EPYC, Intel Xeon).", "r²SCAN single point with a search for lower states in our DFT code, 7 runs (269 to 271 atoms): 108 to 585 s each on 16 vCPUs (AMD EPYC, AMD EPYC 9755, Intel Xeon, Intel Xeon 6975P-C).", "r²SCAN rough single points on the proposed forms in our DFT code, 14 runs (269 to 271 atoms): 45 to 325 s each on 16 vCPUs (AMD EPYC, AMD EPYC 9755, Intel Xeon, Intel Xeon 6975P-C).", "relaxations with a learned potential, and not DFT, 14 runs (269 to 271 atoms): 6 to 21 s each on one shared H100.", "HSE06 relaxation in our DFT code, 9 runs (269 to 271 atoms): 278 to 1,284 s each on 16 vCPUs (AMD EPYC, Intel Xeon, Intel Xeon 6975P-C).", "HSE06 single point with a search for lower states in our DFT code, 4 runs (270 to 271 atoms): 558 to 1,859 s each on 32 vCPUs (AMD EPYC, Intel Xeon).", "HSE06 single point with a search for lower states in our DFT code, 4 runs (269 to 270 atoms): 35 to 45 s each on one H100.", "HISS single point with a search for lower states in our DFT code, 4 runs (269 to 270 atoms): 49 to 54 s each on one H100.", "HISS single point with a search for lower states in our DFT code (270 atoms): 734 s on 32 vCPUs (AMD EPYC).", "TASK single point with a search for lower states in our DFT code, 3 runs (269 atoms): 12 to 15 s each on one H100.", "TASK single point with a search for lower states in our DFT code (270 atoms): 107 s on 16 vCPUs (AMD EPYC).", "r²SCAN relaxation in our DFT code, 7 runs (270 atoms): 10 to 16 s each on one H100.", "r²SCAN single point with a search for lower states in our DFT code (270 atoms): 11 s on one H100.", "HSE06 relaxation in our DFT code, 2 runs (270 atoms): 15 to 17 s each on one H100."]}